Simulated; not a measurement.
{"formula": "SrAgScS3", "space_group": "P2_1/m", "property": "Bader charges", "method": {"name": "r²SCAN, with Bader's analysis of the density", "program": "our DFT code", "known_error": "In our tests on over 100 crystals, our DFT code's and VASP's mean charges of an element differed by 0.01 e in the median, and by about 0.3 e at most, in perchlorates, where our DFT code's match a calculation with all the electrons."}, "notes": ["Sites are numbered by element in the order of the structure's list, and are given only where an element's atoms differ by 0.05 e or more.", "A Bader charge is not an oxidation state: in a salt it's usually smaller, and in an alloy it also counts how the atoms share the space.", "Our own script averages the atoms' charges, and gives any maximum of the density on a bond between two like atoms of a non-metal or metalloid to those atoms.", "The remaining notes are on the crystal's structure and ground state.", "r²SCAN puts Cu's and Ag's filled d levels too high, so such a compound's gap is typically 0.6 to 1.1 eV too narrow, and can close."], "structure": {"cell": {"a": 7.842, "b": 3.927, "c": 8.855, "beta": 106.18}, "sites": [["Ag", "2e", 0.1014, 0.25, 0.091], ["Sr", "2e", 0.2164, 0.25, 0.7491], ["Sc", "2e", 0.6764, 0.25, 0.6573], ["S", "2e", 0.1045, 0.25, 0.3717], ["S", "2e", 0.5519, 0.25, 0.3556], ["S", "2e", 0.7226, 0.25, 0.9664]], "relaxed_in": "r²SCAN", "starting_structure": "a calculated one from the Alexandria database"}, "values": {"mean_charges_e": {"Ag": 0.22, "Sr": 1.56, "Sc": 1.87, "S": -1.22}, "charges_of_unlike_sites_e": {"S1": -1.26, "S2": -1.34, "S3": -1.05}, "mean_basin_volumes_Å3": {"Ag": 17.8, "Sr": 18.8, "Sc": 10.3, "S": 28.0}}, "ground_state": {"method": "r²SCAN", "program": "our DFT code", "energy_above_hull_meV_per_atom": 45, "magnetic_order": "none"}, "run_times": {"this_property": ["Our DFT code, r²SCAN single point with Bader charges (12 atoms, 150 k-points): 23 s on 4 vCPUs (AMD EPYC)."]}}